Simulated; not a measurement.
{"formula": "NbW4Si10", "space_group": "I4/mmm", "property": "Bader charges", "method": {"name": "r²SCAN, with Bader's analysis of the density", "program": "our DFT code", "known_error": "In our tests on over 100 crystals, our DFT code's and VASP's mean charges of an element differed by 0.01 e in the median, and by about 0.3 e at most, in perchlorates, where our DFT code's match a calculation with all the electrons."}, "notes": ["Sites are numbered by element in the order of the structure's list, and are given only where an element's atoms differ by 0.05 e or more.", "A Bader charge is not an oxidation state: in a salt it's usually smaller, and in an alloy it also counts how the atoms share the space.", "Our own script averages the atoms' charges, and gives any maximum of the density on a bond between two like atoms of a non-metal or metalloid to those atoms.", "Electrons between the atoms, as in an electride, count as an atom's unless the density has a maximum there.", "The values leave out spin–orbit coupling."], "values": {"mean_charges_e": {"Nb": 0.85, "W": 0.12, "Si": -0.13}, "charges_of_unlike_sites_e": {"Si1": -0.13, "Si2": -0.07, "Si3": -0.06, "Si4": -0.05, "Si5": -0.36}, "mean_basin_volumes_Å3": {"Nb": 13.3, "W": 15.3, "Si": 13.0}}, "structure": {"cell": {"a": 3.219, "c": 39.461}, "sites": [["Nb", "2a", 0, 0, 0], ["W", "4e", 0, 0, 0.2006], ["W", "4e", 0, 0, 0.3982], ["Si", "4e", 0, 0, 0.0683], ["Si", "4e", 0, 0, 0.1341], ["Si", "4e", 0, 0, 0.2668], ["Si", "4e", 0, 0, 0.3322], ["Si", "4e", 0, 0, 0.4652]], "relaxed_in": "r²SCAN", "starting_structure": "a calculated one, made by putting other elements into a structure from the Materials Project or the Crystallography Open Database and relaxing it with the learned potential PET-OMat"}, "ground_state": {"method": "r²SCAN", "program": "our DFT code", "energy_above_hull_meV_per_atom": 20, "magnetic_order": "none"}, "run_times": {"this_property": ["Our DFT code, r²SCAN single point with Bader charges (15 atoms, 484 k-points): 60 s on 4 vCPUs (AMD EPYC)."]}}